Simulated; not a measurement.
{"formula": "Cs2BaI2Cl2", "space_group": "I4/mmm", "property": "spin–orbit splittings at the band edges", "method": {"name": "r²SCAN with spin–orbit coupling", "program": "dft", "known_error": "In our tests on 11 semiconductors with no atom heavier than tellurium, r²SCAN's split-off energies were typically 5% under the measured ones (in Carrier and Wei, arXiv:cond-mat/0403409), while its gaps are usually too narrow, and its spin splittings have had only one test against measurement (Sakano et al., arXiv:1205.3005)."}, "notes": ["The bands, and so the gap, were made self-consistent with spin–orbit coupling, with no atom moved.", "The crystal has an inversion, which with time reversal keeps every level twofold, so no band's spins are split.", "The remaining notes are on the crystal's structure and ground state.", "The gap of a halide in r²SCAN+rVV10 is typically 25 to 35% too narrow, by our tests.", "With spin–orbit coupling a gap in r²SCAN+rVV10 is usually too narrow, so it needn't be nearer the real one than the gap without."], "caution": "Some of these results are doubtful; see the notes after them.", "structure": {"cell": {"a": 5.877, "c": 19.396}, "sites": [["Cs", "4e", 0, 0, 0.3681], ["Ba", "2a", 0, 0, 0], ["I", "4e", 0, 0, 0.1742], ["Cl", "4c", 0, 0.5, 0]], "relaxed_in": "r²SCAN+rVV10", "starting_structure": "a calculated one from the Alexandria database"}, "values": {"r²SCAN_gap_without_the_coupling_eV": 4.62, "r²SCAN_gap_with_the_coupling_eV": 4.32, "valence_top_at": "Γ", "conduction_bottom_at": "Γ", "valence_spin_splitting_meV": 0, "valence_spin_splitting_coefficient_α_eV_Å": 0, "conduction_spin_splitting_meV": 0, "conduction_spin_splitting_coefficient_α_eV_Å": 0}, "ground_state": {"method": "r²SCAN+rVV10", "program": "dft", "energy_above_hull_meV_per_atom": 97, "magnetic_order": "none"}, "notes_on_the_results": {"notes": ["Without the coupling, the valence edge at Γ has three levels within 65 meV. With it, the second pair of levels there lies 47 meV lower than the first, and the third 316 meV lower. The closest fit to one threefold level has a split-off energy of 287 meV. That doesn't count as a value, since without the coupling another level lies only 233 meV beyond them, and may be among those pairs.", "Without the coupling, the conduction edge isn't a threefold level that lies clear of the other bands, so it gets no split-off energy."]}, "run_times": {"this_property": ["r²SCAN single point, 2 runs (7 atoms): 7 s (32 k-points) and 9 s (147 k-points) on 4 vCPUs (Intel Xeon).", "r²SCAN single point with band energies, 2 runs (7 atoms, 32 k-points): 10 s (bands at 17 k-points) and 30 s (bands at 39 k-points) on 4 vCPUs (Intel Xeon).", "r²SCAN+SOC single point with band energies (7 atoms, 32 k-points, with a search for the band edges over many further k-points): 10 s on 16 vCPUs (Intel Xeon).", "Together these used 6.4 vCPU-minutes."]}}